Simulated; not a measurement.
{"formula": "AuH3SBr3", "space_group": "Pc", "property": "band gap", "method": {"name": "HSE06, without phonons or spin–orbit coupling, but for the values that name the coupling", "program": "dft", "known_error": "In our tests HSE06 closed several narrow gaps, of up to 0.3 eV, and an optical one of 0.75 eV. A zero can also be false where the real crystal has a lower symmetry."}, "notes": ["The calculation keeps the crystal's symmetry, so it could miss a gap that needs orbitals or charges to order, or atoms to pair."], "caution": "The crystal's structure or ground state is in some doubt; see the notes after the results.", "structure": {"cell": {"a": 5.255, "b": 7.707, "c": 8.046, "beta": 94.18}, "sites": [["Au", "2a", 0, 0.2499, 0], ["H", "2a", 0.3132, 0.1522, 0.4209], ["H", "2a", 0.3256, 0.3573, 0.5784], ["H", "2a", 0.5833, 0.162, 0.6117], ["S", "2a", 0.4967, 0.2681, 0.4844], ["Br", "2a", 0.0251, 0.492, 0.2016], ["Br", "2a", 0.4998, 0.2448, 0.9981], ["Br", "2a", 0.9736, -0.0076, 0.2989]], "relaxed_in": "r²SCAN+rVV10", "starting_structure": "a calculated one from the Alexandria database"}, "values": {"band_gap_eV": 0.0, "band_gap_with_spin_orbit_eV": 0.0}, "ground_state": {"method": "r²SCAN+rVV10", "program": "dft", "energy_above_hull_meV_per_atom": 0, "band_gap_eV": 0.0, "band_gap_with_spin_orbit_eV": 0.0, "magnetic_order": "none"}, "notes_on_the_results": {"notes": ["When HSE06 is made self-consistent with spin–orbit coupling, there is still no gap.", "The remaining notes are on the crystal's structure and ground state.", "The crystal's relaxation moved far from the starting structure."]}, "run_times": {"this_property": ["HSE06 single point with band energies (16 atoms, 54 k-points, bands at 7 k-points): 32 s on 16 vCPUs (Intel Xeon).", "r²SCAN+SOC single point with band energies (16 atoms, 90 k-points, with a search for the band edges over many further k-points): 32 s on 16 vCPUs (Intel Xeon).", "HSE06+SOC single point with band energies (16 atoms, 54 k-points, bands at 3 k-points): 4.3 min on 32 vCPUs (Intel Xeon).", "r²SCAN single point (16 atoms, 36 k-points): 13 s on 4 vCPUs (Intel Xeon).", "r²SCAN single point (16 atoms, 300 k-points): 20 s on 16 vCPUs (Intel Xeon).", "r²SCAN single point with band energies (16 atoms, 144 k-points, bands at 217 k-points): 31 s on 16 vCPUs (Intel Xeon).", "Together these used 2.8 vCPU-hours."]}}